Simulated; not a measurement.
{"material": "CaZrO₃/BaTiO₃ on CaZrO₃(001)", "family": "junctions of perovskite oxides", "design": {"substrate": "CaZrO3", "face": "001", "first": "CaZrO3", "second": "BaTiO3"}, "junction": "CaZrO₃/BaTiO₃ on CaZrO₃(001)", "structure": "perovskite", "substrate": "CaZrO₃", "face": "(001)", "method": {"program": "dft", "version": "0.2.0 for most permittivities and relaxations of superlattices", "settings": "PAW at 520 eV. Each layer is relaxed in r²SCAN as a strained bulk crystal. Its band edges are those of a dielectric-dependent hybrid, which is PBE0 with its share of exact exchange set once to the inverse of the layer's electronic permittivity in r²SCAN. r²SCAN adds the shifts from a finer k-mesh and from spin–orbit coupling. The potentials at the atoms of an r²SCAN superlattice line up the two layers, whose middles are held while the interfaces relax, and the barriers are the mean of its two interfaces'."}, "check_against_measurements": {"summary": "The barrier for holes was compared with five measured junctions (Schafranek et al., 2011; Treske et al., 2015; Baniecki et al., 2017; Kim et al., 2019; Hoffmann et al., 2026), which are too few for a verdict. Two of the five are photoemission values that their authors think 0.3 and 0.4 eV too small, and two more junctions were left out since laboratories disagree. Its mean error was 0.58 eV in a value, more than the measured values' mean size of 0.34 eV, and 0.43 eV in a change between two junctions, which beats predicting no change (0.73 eV) only through one of the five. Two barriers calculated as 1.1 eV were measured as 0.16 and 0.30 eV, and one calculated as −0.54 eV as 0.15 eV. HSE06, which hadn't been chosen beforehand, did better on the same five, with 0.37 eV in a value and 0.16 eV in a change. The barrier for electrons did worse than predicting no change, with a mean error of 1.2 eV on six junctions, whose values were derived from valence offsets and gaps, or from tunnelling fits that their authors call underestimates (Kim et al., 2017 and 2019; Cho et al., 2021). Alloys and the gaps are unchecked.", "properties": {"barrier for holes": {"bar": "missed, with too few cases, an error in a change of 0.43 eV, against a bar of 0.35 and 0.73 for predicting no change, and an error in a value of 0.58 eV, against a bar of 0.17", "least_change_taken_as_resolved": "0.75 eV"}}, "failed": {"barrier for electrons": "an error in a change of 0.83 eV, against a bar of 0.13 and 0.27 for predicting no change"}}, "warnings": "An alloy is one small ordered cell, the interfaces are undoped, and the atoms don't vibrate. Whether a layer could be grown, or would relax its strain, separate or take another structure, is untested. Each bulk layer keeps a centre of inversion, so a ferroelectric is calculated unpolarised. The superlattice's free planes can polarise. In five junctions with a titanate, barring their moves in the plane changed the r²SCAN line-up by up to 0.05 eV. Relaxed in the DFT code's r²SCAN, eleven alloys' lattice constants lay from 0.1% below to 0.8% above the interpolated ones, so an alloy's strains can be out by that much. Two B cations in equal amounts are in rock-salt order, whose gap may be far from a random alloy's. The layers share an AO plane at one interface and a BO₂ plane at the other, and the barriers are the mean of the two. Those planes leave no charge even where the cations' valences differ, so any electron gas is left out.", "definitions": "The barrier for electrons is the second layer's conduction edge less the first's, and that for holes is the first's valence edge less the second's. Of the four methods, the last is the result, and the only one that the check against measurements speaks of. The substrate only sets the lattice in the plane. Strain is positive under tension, against a lattice that in an alloy is interpolated linearly between calculated ones.", "barriers_from_the_first_layer_into_the_second_eV": {"r²SCAN": {"electrons": -1.939, "holes": -0.412}, "HSE06": {"electrons": -1.934, "holes": -0.43}, "dielectric-dependent hybrid": {"electrons": -2.162, "holes": -0.827}, "that hybrid with spin–orbit coupling": {"electrons": -2.168, "holes": -0.822}}, "calculated_alignment": "straddling (type I)", "layers": [{"material": "CaZrO₃", "is_an_ordered_model_of_an_alloy": false, "strains_along_the_cell_vectors_in_the_plane_percent": [0.0, 0.0], "principal_strains_in_the_plane_percent": [-0.0, -0.0], "strain_along_the_growth_percent": -0.02, "mean_bonds_A": {"Zr–O": 2.099}, "mean_B_O_B_angles_degrees": {"in the plane": 146.1, "across the plane": 144.3}, "electronic_permittivity_r2scan": 4.26, "share_of_exact_exchange": 0.235, "orbitals_of_the_edges_r2scan": {"valence": {"O 2p": 0.99, "Zr 4p": 0.01}, "conduction": {"O 2p": 0.031, "Zr 4d": 0.968}}, "gap_eV": {"r²SCAN": 4.497, "HSE06": 5.56, "dielectric-dependent hybrid": 6.168, "that hybrid with spin–orbit coupling": 6.155}, "structure_before_relaxing_A": {"symbols": ["O", "O", "O", "O", "O", "O", "O", "O", "O", "O", "O", "O", "Zr", "Zr", "Zr", "Zr", "Ca", "Ca", "Ca", "Ca"], "cell": [[5.671, 0.0, 0.0], [0.0, 5.671, 0.0], [0.0, 0.0, 8.02]], "positions": [[1.275975, 1.559525, -0.2005], [4.111475, 1.275975, 0.2005], [1.559525, 4.395025, -0.2005], [4.395025, 4.111475, 0.2005], [0.28355, 0.0, 2.005], [2.55195, 2.8355, 2.005], [1.275975, 1.559525, 4.2105], [4.111475, 1.275975, 3.8095], [1.559525, 4.395025, 4.2105], [4.395025, 4.111475, 3.8095], [-0.28355, 0.0, 6.015], [3.11905, 2.8355, 6.015], [0.0, 0.0, 0.0], [2.8355, 2.8355, 0.0], [0.0, 0.0, 4.01], [2.8355, 2.8355, 4.01], [2.8355, 0.0, 2.005], [0.0, 2.8355, 2.005], [2.8355, 0.0, 6.015], [0.0, 2.8355, 6.015]]}, "structure_after_relaxing_A": {"symbols": ["O", "O", "O", "O", "O", "O", "O", "O", "O", "O", "O", "O", "Zr", "Zr", "Zr", "Zr", "Ca", "Ca", "Ca", "Ca"], "cell": [[5.671, 0.0, 0.0], [0.0, 5.671, 0.0], [0.0, 0.0, 8.018091]], "positions": [[1.128148, 1.7058, 7.564826], [3.963648, 1.1297, 0.453265], [1.707352, 4.5413, 7.564826], [4.542852, 3.9652, 0.453265], [0.603674, 0.229431, 2.004523], [2.231826, 3.064931, 2.004523], [1.128148, 1.7058, 4.46231], [3.963648, 1.1297, 3.555781], [1.707352, 4.5413, 4.46231], [4.542852, 3.9652, 3.555781], [5.067326, -0.229431, 6.013568], [3.439174, 2.606069, 6.013568], [0.0, 0.0, -0.0], [2.8355, 2.8355, -0.0], [0.0, 0.0, 4.009045], [2.8355, 2.8355, 4.009045], [2.89674, -0.261351, 2.004523], [-0.06124, 2.574149, 2.004523], [2.77426, 0.261351, 6.013568], [0.06124, 3.096851, 6.013568]]}}, {"material": "BaTiO₃", "is_an_ordered_model_of_an_alloy": false, "strains_along_the_cell_vectors_in_the_plane_percent": [0.39, 0.39], "principal_strains_in_the_plane_percent": [0.39, 0.39], "strain_along_the_growth_percent": -0.29, "mean_bonds_A": {"Ti–O": 2.0}, "mean_B_O_B_angles_degrees": {"in the plane": 180.0, "across the plane": 180.0}, "electronic_permittivity_r2scan": 6.05, "share_of_exact_exchange": 0.165, "orbitals_of_the_edges_r2scan": {"valence": {"O 2p": 1.0}, "conduction": {"Ti 3d": 1.0}}, "gap_eV": {"r²SCAN": 2.147, "HSE06": 3.197, "dielectric-dependent hybrid": 3.178, "that hybrid with spin–orbit coupling": 3.166}, "structure_before_relaxing_A": {"symbols": ["O", "O", "O", "O", "O", "O", "O", "O", "O", "O", "O", "O", "Ti", "Ti", "Ti", "Ti", "Ba", "Ba", "Ba", "Ba"], "cell": [[5.671, 0.0, 0.0], [0.0, 5.671, 0.0], [0.0, 0.0, 7.969392]], "positions": [[1.275975, 1.559525, -0.199257], [4.111475, 1.275975, 0.199257], [1.559525, 4.395025, -0.199257], [4.395025, 4.111475, 0.199257], [0.283518, 0.0, 1.992348], [2.551982, 2.8355, 1.992348], [1.275975, 1.559525, 4.183953], [4.111475, 1.275975, 3.785439], [1.559525, 4.395025, 4.183953], [4.395025, 4.111475, 3.785439], [-0.283518, 0.0, 5.977044], [3.119018, 2.8355, 5.977044], [0.0, 0.0, 0.0], [2.8355, 2.8355, 0.0], [0.0, 0.0, 3.984696], [2.8355, 2.8355, 3.984696], [2.8355, 0.0, 1.992348], [0.0, 2.8355, 1.992348], [2.8355, 0.0, 5.977044], [0.0, 2.8355, 5.977044]]}, "structure_after_relaxing_A": {"symbols": ["O", "O", "O", "O", "O", "O", "O", "O", "O", "O", "O", "O", "Ti", "Ti", "Ti", "Ti", "Ba", "Ba", "Ba", "Ba"], "cell": [[5.671, 0.0, 0.0], [0.0, 5.671, 0.0], [0.0, 0.0, 7.96505]], "positions": [[1.417679, 1.41792, 7.964809], [4.253179, 1.41758, 0.000241], [1.417821, 4.25342, 7.964809], [4.253321, 4.25308, 0.000241], [0.000429, -0.00016, 1.991263], [2.835071, 2.83534, 1.991263], [1.417679, 1.41792, 3.982767], [4.253179, 1.41758, 3.982284], [1.417821, 4.25342, 3.982767], [4.253321, 4.25308, 3.982284], [5.670571, 0.00016, 5.973788], [2.835929, 2.83566, 5.973788], [0.0, 0.0, 0.0], [2.8355, 2.8355, 0.0], [0.0, 0.0, 3.982525], [2.8355, 2.8355, 3.982525], [2.835485, -3.9e-05, 1.991263], [1.5e-05, 2.835461, 1.991263], [2.835515, 3.9e-05, 5.973788], [-1.5e-05, 2.835539, 5.973788]]}}], "superlattice": {"thicknesses_A": {"BaTiO₃": 21.9, "CaZrO₃": 26.1}, "atoms_held": [1, 3, 6, 8, 11, 14, 17, 20, 23, 26, 29, 31, 34, 36, 39, 42, 45, 48, 51, 53, 56, 59, 63, 66, 70, 73, 76, 79, 82, 85, 89, 92, 95, 98, 102, 105, 108, 111, 115, 118], "structure_before_relaxing_A": {"symbols": ["O", "O", "O", "O", "O", "O", "O", "O", "O", "O", "O", "O", "O", "O", "O", "O", "O", "O", "O", "O", "O", "O", "O", "O", "O", "O", "O", "O", "O", "O", "O", "O", "O", "Ti", "Ti", "Ti", "Ti", "Ti", "Ti", "Ti", "Ti", "Ti", "Ti", "Ti", "Ba", "Ba", "Ba", "Ba", "Ba", "Ba", "Ba", "Ba", "Ba", "Ba", "Ba", "O", "O", "O", "O", "O", "O", "O", "O", "O", "O", "O", "O", "O", "O", "O", "O", "O", "O", "O", "O", "O", "O", "O", "O", "O", "O", "O", "O", "O", "O", "O", "O", "O", "O", "O", "O", "O", "O", "O", "Zr", "Zr", "Zr", "Zr", "Zr", "Zr", "Zr", "Zr", "Zr", "Zr", "Zr", "Zr", "Zr", "Ca", "Ca", "Ca", "Ca", "Ca", "Ca", "Ca", "Ca", "Ca", "Ca", "Ca", "Ca", "Ca"], "cell": [[5.671, 0.0, 0.0], [0.0, 5.671, 0.0], [0.0, 0.0, 47.962683]], "positions": [[1.417679, 1.41792, 47.962442], [1.417679, 1.41792, 7.964809], [1.417679, 1.41792, 15.929859], [4.253179, 1.41758, 7.965291], [4.253179, 1.41758, 15.930341], [1.417821, 4.25342, 47.962442], [1.417821, 4.25342, 7.964809], [1.417821, 4.25342, 15.929859], [4.253321, 4.25308, 7.965291], [4.253321, 4.25308, 15.930341], [0.000429, 5.67084, 1.991263], [0.000429, 5.67084, 9.956313], [0.000429, 5.67084, 17.921363], [2.835071, 2.83534, 1.991263], [2.835071, 2.83534, 9.956313], [2.835071, 2.83534, 17.921363], [1.417679, 1.41792, 3.982767], [1.417679, 1.41792, 11.947817], [1.417679, 1.41792, 19.912867], [4.253179, 1.41758, 3.982284], [4.253179, 1.41758, 11.947334], [4.253179, 1.41758, 19.912384], [1.417821, 4.25342, 3.982767], [1.417821, 4.25342, 11.947817], [1.417821, 4.25342, 19.912867], [4.253321, 4.25308, 3.982284], [4.253321, 4.25308, 11.947334], [4.253321, 4.25308, 19.912384], [5.670571, 0.00016, 5.973788], [5.670571, 0.00016, 13.938838], [2.835929, 2.83566, 5.973788], [2.835929, 2.83566, 13.938838], [2.835929, 2.83566, 21.903888], [0.0, 0.0, -0.0], [0.0, 0.0, 7.96505], [0.0, 0.0, 15.9301], [2.8355, 2.8355, 7.96505], [2.8355, 2.8355, 15.9301], [0.0, 0.0, 3.982525], [0.0, 0.0, 11.947575], [0.0, 0.0, 19.912625], [2.8355, 2.8355, 3.982525], [2.8355, 2.8355, 11.947575], [2.8355, 2.8355, 19.912625], [2.835485, 5.670961, 1.991263], [2.835485, 5.670961, 9.956313], [2.835485, 5.670961, 17.921363], [1.5e-05, 2.835461, 1.991263], [1.5e-05, 2.835461, 9.956313], [1.5e-05, 2.835461, 17.921363], [2.835515, 3.9e-05, 5.973788], [2.835515, 3.9e-05, 13.938838], [5.670985, 2.835539, 5.973788], [5.670985, 2.835539, 13.938838], [5.670985, 2.835539, 21.903888], [1.128148, 1.7058, 23.455145], [1.128148, 1.7058, 31.473236], [1.128148, 1.7058, 39.491327], [3.963648, 1.1297, 24.361675], [3.963648, 1.1297, 32.379766], [3.963648, 1.1297, 40.397857], [3.963648, 1.1297, 0.453265], [1.707352, 4.5413, 23.455145], [1.707352, 4.5413, 31.473236], [1.707352, 4.5413, 39.491327], [4.542852, 3.9652, 24.361675], [4.542852, 3.9652, 32.379766], [4.542852, 3.9652, 40.397857], [4.542852, 3.9652, 0.453265], [0.603674, 0.229431, 25.912933], [0.603674, 0.229431, 33.931024], [0.603674, 0.229431, 41.949115], [2.231826, 3.064931, 25.912933], [2.231826, 3.064931, 33.931024], [2.231826, 3.064931, 41.949115], [1.128148, 1.7058, 28.37072], [1.128148, 1.7058, 36.388811], [1.128148, 1.7058, 44.406902], [3.963648, 1.1297, 27.464191], [3.963648, 1.1297, 35.482282], [3.963648, 1.1297, 43.500373], [1.707352, 4.5413, 28.37072], [1.707352, 4.5413, 36.388811], [1.707352, 4.5413, 44.406902], [4.542852, 3.9652, 27.464191], [4.542852, 3.9652, 35.482282], [4.542852, 3.9652, 43.500373], [5.067326, 5.441569, 21.903887], [5.067326, 5.441569, 29.921978], [5.067326, 5.441569, 37.940069], [5.067326, 5.441569, 45.95816], [3.439174, 2.606069, 29.921978], [3.439174, 2.606069, 37.940069], [3.439174, 2.606069, 45.95816], [0.0, 0.0, 23.90841], [0.0, 0.0, 31.926501], [0.0, 0.0, 39.944592], [2.8355, 2.8355, 23.90841], [2.8355, 2.8355, 31.926501], [2.8355, 2.8355, 39.944592], [2.8355, 2.8355, 0.0], [0.0, 0.0, 27.917455], [0.0, 0.0, 35.935546], [0.0, 0.0, 43.953637], [2.8355, 2.8355, 27.917455], [2.8355, 2.8355, 35.935546], [2.8355, 2.8355, 43.953637], [2.89674, 5.409649, 25.912933], [2.89674, 5.409649, 33.931024], [2.89674, 5.409649, 41.949115], [5.60976, 2.574149, 25.912933], [5.60976, 2.574149, 33.931024], [5.60976, 2.574149, 41.949115], [2.77426, 0.261351, 21.903887], [2.77426, 0.261351, 29.921978], [2.77426, 0.261351, 37.940069], [2.77426, 0.261351, 45.95816], [0.06124, 3.096851, 29.921978], [0.06124, 3.096851, 37.940069], [0.06124, 3.096851, 45.95816]]}, "structure_after_relaxing_A": {"symbols": ["O", "O", "O", "O", "O", "O", "O", "O", "O", "O", "O", "O", "O", "O", "O", "O", "O", "O", "O", "O", "O", "O", "O", "O", "O", "O", "O", "O", "O", "O", "O", "O", "O", "Ti", "Ti", "Ti", "Ti", "Ti", "Ti", "Ti", "Ti", "Ti", "Ti", "Ti", "Ba", "Ba", "Ba", "Ba", "Ba", "Ba", "Ba", "Ba", "Ba", "Ba", "Ba", "O", "O", "O", "O", "O", "O", "O", "O", "O", "O", "O", "O", "O", "O", "O", "O", "O", "O", "O", "O", "O", "O", "O", "O", "O", "O", "O", "O", "O", "O", "O", "O", "O", "O", "O", "O", "O", "O", "O", "Zr", "Zr", "Zr", "Zr", "Zr", "Zr", "Zr", "Zr", "Zr", "Zr", "Zr", "Zr", "Zr", "Ca", "Ca", "Ca", "Ca", "Ca", "Ca", "Ca", "Ca", "Ca", "Ca", "Ca", "Ca", "Ca"], "cell": [[5.671, 0.0, 0.0], [0.0, 5.671, 0.0], [0.0, 0.0, 47.962683]], "positions": [[1.238427, 1.495141, 47.608145], [1.417679, 1.41792, 7.964809], [1.350635, 1.394768, 15.929318], [4.253179, 1.41758, 7.965291], [4.192112, 1.443149, 15.945581], [1.512512, 4.424743, 47.592684], [1.417821, 4.25342, 7.964809], [1.357489, 4.27442, 15.916879], [4.253321, 4.25308, 7.965291], [4.188923, 4.22759, 15.9406], [0.096893, 5.645219, 2.009021], [0.000429, 5.67084, 9.956313], [0.001539, 5.634273, 17.917921], [2.742187, 2.803968, 2.01602], [2.835071, 2.83534, 9.956313], [2.768273, 2.82999, 17.92005], [1.408506, 1.349667, 4.019143], [1.417679, 1.41792, 11.947817], [1.399071, 1.318258, 19.985836], [4.283726, 1.354285, 3.958351], [4.253179, 1.41758, 11.947334], [4.262804, 1.378632, 19.814114], [1.431092, 4.179543, 4.019961], [1.417821, 4.25342, 11.947817], [1.456479, 4.229369, 20.021766], [4.216117, 4.186058, 3.960096], [4.253321, 4.25308, 11.947334], [4.186958, 4.23229, 19.894024], [5.661067, -0.021872, 5.99644], [5.670571, 0.00016, 13.938838], [2.84564, 2.812615, 5.984589], [2.835929, 2.83566, 13.938838], [2.967538, 2.60224, 21.824224], [-0.090628, 0.04236, -0.152962], [0.0, 0.0, 7.96505], [0.105779, 0.002183, 15.930733], [2.8355, 2.8355, 7.96505], [2.935258, 2.841853, 15.932958], [0.012329, 0.0968, 3.948548], [0.0, 0.0, 11.947575], [-0.026208, 0.121176, 19.91996], [2.817008, 2.930827, 4.012003], [2.8355, 2.8355, 11.947575], [2.849667, 2.957784, 19.924091], [2.828084, 5.670604, 2.029431], [2.835485, 5.670961, 9.956313], [2.839295, 5.693894, 17.905223], [-0.013145, 2.835072, 2.026771], [1.5e-05, 2.835461, 9.956313], [0.015558, 2.85862, 17.910663], [2.839718, 0.01302, 5.996221], [2.835515, 3.9e-05, 13.938838], [5.664896, 2.845703, 5.995675], [5.670985, 2.835539, 13.938838], [5.679556, 2.90306, 21.828249], [1.101746, 1.788516, 23.838079], [1.128148, 1.7058, 31.473236], [1.135359, 1.706198, 39.475056], [4.041944, 1.193585, 24.274841], [3.963648, 1.1297, 32.379766], [3.973903, 1.150266, 40.39859], [4.160362, 1.213886, 0.093623], [1.866151, 4.673015, 23.473215], [1.707352, 4.5413, 31.473236], [1.699376, 4.543074, 39.474165], [4.574098, 4.004028, 24.324252], [4.542852, 3.9652, 32.379766], [4.531024, 3.987529, 40.407609], [4.451371, 4.1351, 0.069176], [0.623808, 0.147173, 25.950243], [0.603674, 0.229431, 33.931024], [0.625946, 0.252636, 41.935785], [2.288671, 3.134336, 25.938739], [2.231826, 3.064931, 33.931024], [2.20704, 3.090772, 41.926097], [1.164128, 1.694463, 28.365124], [1.128148, 1.7058, 36.388811], [1.07146, 1.788469, 44.374087], [3.994921, 1.137333, 27.439575], [3.963648, 1.1297, 35.482282], [3.979182, 1.175477, 43.470786], [1.710454, 4.519095, 28.430266], [1.707352, 4.5413, 36.388811], [1.75299, 4.616512, 44.378244], [4.58233, 3.952005, 27.494154], [4.542852, 3.9652, 35.482282], [4.528733, 4.015652, 43.510472], [5.352475, 5.68406, 21.847984], [5.062211, 5.446187, 29.932893], [5.067326, 5.441569, 37.940069], [5.184447, 5.535565, 45.956441], [3.461734, 2.597749, 29.93281], [3.439174, 2.606069, 37.940069], [3.36434, 2.628615, 45.898131], [0.103768, -0.017935, 23.950363], [0.0, 0.0, 31.926501], [0.002415, 0.01093, 39.933468], [2.829052, 2.843513, 23.959792], [2.8355, 2.8355, 31.926501], [2.832106, 2.845768, 39.931963], [2.836796, 2.882777, -0.091108], [0.018298, -0.004655, 27.939942], [0.0, 0.0, 35.935546], [0.029498, 0.022642, 43.916389], [2.871049, 2.852709, 27.937939], [2.8355, 2.8355, 35.935546], [2.80086, 2.846122, 43.909399], [2.951296, 5.45123, 25.852024], [2.89674, 5.409649, 33.931024], [2.918476, 5.421615, 41.949083], [5.659784, 2.565021, 25.910333], [5.60976, 2.574149, 33.931024], [5.584937, 2.589866, 41.959995], [2.911757, 0.159504, 21.655462], [2.776952, 0.266816, 29.935407], [2.77426, 0.261351, 37.940069], [2.790717, 0.226143, 46.026943], [0.083697, 3.100519, 29.910862], [0.06124, 3.096851, 37.940069], [-0.00187, 3.079716, 46.021337]]}}, "run_times": ["r²SCAN relaxation of a strained layer in the DFT code, 4 runs (20 atoms): 23 to 65 s each on 16 vCPUs (AMD EPYC, Intel Xeon).", "r²SCAN bands and permittivity of a strained layer in the DFT code, 2 runs (20 atoms): 116 to 131 s each on 16 vCPUs (Intel Xeon).", "r²SCAN, HSE06, dielectric-dependent hybrid and spin–orbit levels of a strained layer in the DFT code, 2 runs (20 atoms): 105 to 202 s each on 16 vCPUs (AMD EPYC, Intel Xeon).", "r²SCAN relaxation of the superlattice (120 atoms): 472 s on 16 vCPUs (Intel Xeon)."]}